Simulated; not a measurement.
{"formula": "SbO(AsO4)", "space_group": "C2/c", "property": "large polarons", "method": {"name": "r²SCAN, by Fröhlich's model and Feynman's solution of it, from the band masses, the Born charges and the vibrations at Γ", "program": "dft", "known_error": "In our tests on six simple semiconductors and halides, the electrons' coupling lay within 20% of the value that follows from measurements in five (listed by Devreese, arXiv:cond-mat/0004497) and was half of it in CuCl (whose measured phonon we took from memory), and holes, edges of d or f bands and compounds of Pb, Bi or Po weren't tested."}, "notes": ["Spin–orbit coupling is left out. Where an edge is made of the levels of Sb or As, other than s levels, it can change that carrier's mass severalfold, and the other values change with the mass.", "Masses are in electron masses, at the polar phonons' energy from each band edge, and α is the Fröhlich coupling. The model leaves out short-range forces, which can trap a carrier whatever its α.", "Here k is in the reciprocal vectors of the cell that is given.", "The remaining notes are on the crystal's structure and ground state.", "The gap in r²SCAN is typically 20 to 30% too narrow, by our tests."], "values": {"electron_frohlich_coupling": 1.73, "electron_polaron_binding_meV": 115, "electron_polaron_mass_m_e": 0.61, "hole_frohlich_coupling": null, "hole_polaron_binding_meV": null, "hole_polaron_mass_m_e": null, "mean_longitudinal_polar_phonon_meV": 65}, "structure": {"cell": {"a": 6.75, "b": 8.569, "c": 7.14, "beta": 114.5}, "sites": [["Sb", "4a", 0, 0, 0], ["As", "4e", 0, 0.3209, 0.25], ["O", "4e", 0, 0.9178, 0.25], ["O", "8f", 0.1112, 0.2089, 0.1239], ["O", "8f", 0.1908, 0.4342, 0.4252]], "relaxed_in": "r²SCAN", "starting_structure": "a calculated one from the Open Quantum Materials Database"}, "ground_state": {"method": "r²SCAN", "program": "dft", "energy_above_hull_meV_per_atom": 9, "magnetic_order": "none"}, "notes_on_the_results": {"notes": ["ε∞ is 3.34 and ε₀ is 7.97, and 1/ε∞ − 1/ε₀, as a mean over directions, is 0.173. The longitudinal polar modes that screen most lie between 32 and 118 meV. One mean stands for them only roughly.", "Electrons, at Γ: the conductivity mass is 0.44, and α uses ⟨√m⟩² = 0.44. Summed over the polar modes, α is 1.73, and with a mean phonon of 65 meV the length √(ħ/2mω) is 11.5 Å. The polaron is bound by 115 meV, and its mass is 0.61.", "Holes, at Γ: the conductivity mass is 2.7, and α uses ⟨√m⟩² = 4.0. Summed over the polar modes, α is 5.21, and with a mean phonon of 65 meV the length √(ħ/2mω) is 3.8 Å. The polaron is bound by 366 meV, and its mass is 32. With the band's anisotropy, the coupling is taken to add to the polaron's mass as α = 6.73 would in a round band. By direction and band, the masses run from about 1.3 to 13 or more, so one mass stands for them only roughly. The polaron's mass is unsure, since at so strong a coupling it rises steeply with any error in α, and the carrier may trap itself. None of these numbers for the holes counts as a value, since in r²SCAN another valley at a point near k = (0.42, 0.22, −0.15), or a flat stretch of the band, lies within 0.05 eV of their edge, and the model leaves that out.", "The remaining notes are on the crystal's structure and ground state.", "The crystal lies 9 meV per atom above another structure of this formula, one from the Materials Project in space group P2_12_12_1."]}, "run_times": {"this_property": ["r²SCAN DFPT Γ-point phonons, permittivity and Born charges with their ground state (14 atoms, 100 k-points, further k-points of its own for the field's response): 31 s on 16 vCPUs (AMD EPYC).", "r²SCAN single point with band energies (14 atoms, 48 k-points, bands at 105 k-points): 6 s on 16 vCPUs (AMD EPYC).", "r²SCAN single point with band energies, 3 runs (14 atoms, 48 k-points): from 6 s (bands at 9 k-points) to 7 s (bands at 17 k-points) on 4 vCPUs (AMD EPYC), summing to 20 s.", "Together these used 11 vCPU-minutes."]}}